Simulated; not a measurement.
{"conductor": "Rh (fcc)", "boundary": "Σ3 (112)[1-10] symmetric tilt boundary", "disorientation_deg": 60.0, "guest": "N", "series": ["The resistance that guests add to the Σ3 (112)[1-10] symmetric tilt boundary of Rh (fcc)", "The resistance that N adds to conductors' grain boundaries"], "method": "Landauer transmission at zero bias between two semi-infinite perfect crystals, from plane-wave PAW DFT in our DFT code, in r²SCAN, PBEsol and LAK (the meta-GGA of Lebeda, Aschebrock and Kümmel), all on one structure. The junction's potential comes from a slab of 63 atoms, with about 15 Å or more of each crystal, k-points that span 38 Å or more, a Gaussian smearing of 0.1 eV and no search for lower electronic states. Each crystal's potential comes from a bulk run of its own. The plane waves fade out smoothly around 510 eV in r²SCAN, 480 eV in PBEsol and 570 eV in LAK. The conductance per area, G, is averaged over the electrons' energies at 300 K, with the atoms at rest, and is summed over 859 inequivalent k-points in r²SCAN, which the program refined. With G₁ and G₂ the perfect crystals' ballistic conductances, the specific resistance is 1/G − (1/G₁ + 1/G₂)/2, a formula that takes the arriving electrons' directions to be randomised. 1 fΩ m² is 10⁻¹⁵ Ω m². Those sizes and methods are of the cell with 5.65 guests per nm². The clean boundary has the same cutoffs, in its own repeat.", "structure_found_by": "The clean boundary is flat, ordered and at 0 K. 2,551 trials on interatomic potentials, ranked by the learned potential PET-MAD, proposed its forms. r²SCAN relaxed the best in a periodic bicrystal, whose boundaries are about 13 Å apart, and this is the lowest that ended soundly, or the simplest that ties with it. It was then set between two perfect crystals at r²SCAN's lattice, which were held at the offset of that bicrystal's grains, and r²SCAN relaxed the 19 Å between them again, in a slab with about 7 Å or more of each. At 1.41 guests per nm², a learned potential proposed the guest's sites, r²SCAN relaxed 7 of them, and the lowest sound one was taken. Each denser cell starts from that site in a smaller repeat, with no new search, so it needn't be the lowest form at its coverage, and whether it would form wasn't calculated. Every cell was relaxed as a bicrystal with guests at one of its two boundaries, whose grains could part and slide, and then between perfect crystals as the clean one was. The guests are an ordered array, and not a random one. The dilute guest had no moment over 0.1 μB, so no cell has spin.", "tests": "On 15 ordered grain boundaries in 11 conductors, 25 Å of each crystal in the slab changed the resistance by at most 0.5%. Relaxing a region about 10 Å thicker around each of those boundaries changed its resistance by at most 2%. As a second code, SIESTA with TBtrans repeated 200 of our smaller ordered boundaries in PBEsol, on the same structures and by the same formula. Of those, 95 had a guest, and 183 were drawn at random. It gave no result on 2 more. Our DFT code's whole resistance differed from SIESTA's by a median 1.3%, and by at most 20%. In seven null tests, in which the guest was the host's own atom in a shaken supercell, the resistance came within 1.5% of the clean boundary's, and our margin for a real change is twice that. Without the refined run, what the guests add in the main method moved by a median 0.2% of the clean boundary's resistance, and by at most 3%, in 51 cells of 19 cases. A null test at copper's coherent twin was then 3.6% off, so without that run the margin is 7% at a boundary that reflects under a tenth.", "lab_check": "We found no usable measurement of what a known amount of an impurity adds to a boundary's resistance. On elemental metals' clean boundaries this method missed its lab check, as in earlier studies, since real polycrystals resisted up to several times as much.", "the_dilute_site": {"about": "In r²SCAN, PBEsol and RPBE, on r²SCAN's structures, scaled to each method's lattice, at a fixed length and at 0 K. A negative energy favours the boundary over the guest's lowest site in the bulk. In 20 tests, twice the area moved such an energy by about 0.04 eV on average (3 to 6% of the mean size), and by 0.2 eV at most. The lab check above isn't of these energies.", "sort": "an added atom", "distance_from_the_boundary's_plane_A": 0.11, "segregation_energy_eV": {"r²SCAN": -0.79, "PBEsol": -0.74, "RPBE": -0.65}}, "by_coverage": [{"guests_per_nm2": 1.41, "guests'_spacing_along_their_rows_and_between_those_A": [8.5, 8.3], "doubts": ["Some of these results are doubtful; see the notes after them."], "results": {"r²SCAN": {"specific_resistance_fOhm_m2": 0.363, "conductance_per_fOhm_m2": 1.257, "perfect_crystal's_ballistic_conductance_per_fOhm_m2": 2.31, "percent_of_channels_reflected": 45.7, "program's_estimate_of_the_k_sum's_error_in_the_conductance_percent": 0.8}, "PBEsol": {"specific_resistance_fOhm_m2": 0.372, "conductance_per_fOhm_m2": 1.238, "perfect_crystal's_ballistic_conductance_per_fOhm_m2": 2.3, "percent_of_channels_reflected": 46.1, "program's_estimate_of_the_k_sum's_error_in_the_conductance_percent": 0.8}, "LAK": {"specific_resistance_fOhm_m2": 0.352, "conductance_per_fOhm_m2": 1.281, "perfect_crystal's_ballistic_conductance_per_fOhm_m2": 2.34, "percent_of_channels_reflected": 45.2, "program's_estimate_of_the_k_sum's_error_in_the_conductance_percent": 0.7}}, "clean_boundary's_specific_resistance_fOhm_m2": {"r²SCAN": 0.368, "PBEsol": 0.385, "LAK": 0.347}, "added_resistance_fOhm_m2": {"r²SCAN": -0.004, "PBEsol": -0.013, "LAK": 0.005}, "added_as_percent_of_the_clean": {"r²SCAN": -1, "PBEsol": -3, "LAK": 1}, "agreement": "The change is within our margin of 3% in some of the methods.", "in_r²SCAN": {"guest's_neighbours_within_1.25_times_its_shortest_bonds_A": {"Rh": [1.96, 1.98, 2.01, 2.01, 2.03]}, "widening_over_the_clean_boundary_A": 0.08, "grains'_slide_from_the_start_A": 0.14, "largest_change_in_a_distance_under_3.5_A_from_the_start_A": 0.07, "guest's_Bader_charge_e": -0.85}, "notes_on_the_results": {"doubts": ["In r²SCAN and PBEsol and LAK this cell or the clean one lacks the second, refined self-consistent run, so their difference is less sure."]}}, {"guests_per_nm2": 2.83, "guests'_spacing_along_their_rows_and_between_those_A": [5.4, 6.6], "doubts": ["Some of these results are doubtful; see the notes after them."], "results": {"r²SCAN": {"specific_resistance_fOhm_m2": 0.396, "conductance_per_fOhm_m2": 1.207, "perfect_crystal's_ballistic_conductance_per_fOhm_m2": 2.31, "percent_of_channels_reflected": 47.8, "program's_estimate_of_the_k_sum's_error_in_the_conductance_percent": 0.8}, "PBEsol": {"specific_resistance_fOhm_m2": 0.399, "conductance_per_fOhm_m2": 1.199, "perfect_crystal's_ballistic_conductance_per_fOhm_m2": 2.3, "percent_of_channels_reflected": 47.8, "program's_estimate_of_the_k_sum's_error_in_the_conductance_percent": 0.8}, "LAK": {"specific_resistance_fOhm_m2": 0.394, "conductance_per_fOhm_m2": 1.215, "perfect_crystal's_ballistic_conductance_per_fOhm_m2": 2.33, "percent_of_channels_reflected": 47.9, "program's_estimate_of_the_k_sum's_error_in_the_conductance_percent": 0.8}}, "clean_boundary's_specific_resistance_fOhm_m2": {"r²SCAN": 0.368, "PBEsol": 0.385, "LAK": 0.347}, "added_resistance_fOhm_m2": {"r²SCAN": 0.029, "PBEsol": 0.013, "LAK": 0.047}, "added_as_percent_of_the_clean": {"r²SCAN": 8, "PBEsol": 3, "LAK": 13}, "agreement": "All 3 methods with a value have it raise the resistance, by 3% to 13%.", "in_r²SCAN": {"guest's_neighbours_within_1.25_times_its_shortest_bonds_A": {"Rh": [1.98, 1.99, 1.99, 2.02, 2.08]}, "widening_over_the_clean_boundary_A": 0.18, "grains'_slide_from_the_start_A": 0.46, "largest_change_in_a_distance_under_3.5_A_from_the_start_A": 0.57, "guest's_Bader_charge_e": -0.85}, "notes_on_the_results": {"doubts": ["From its start at the searched site the grains slid by 0.5 Å, and neighbours' distances changed by up to 0.6 Å. So the boundary has changed its form, and the added resistance includes that.", "The methods differ by more than twofold on what the guest adds, so its size is unsettled.", "In r²SCAN and PBEsol and LAK this cell or the clean one lacks the second, refined self-consistent run, so their difference is less sure."]}}, {"guests_per_nm2": 5.65, "guests'_spacing_along_their_rows_and_between_those_A": [2.7, 6.6], "doubts": ["Some of these results are doubtful; see the notes after them."], "results": {"r²SCAN": {"specific_resistance_fOhm_m2": 0.445, "conductance_per_fOhm_m2": 1.14, "perfect_crystal's_ballistic_conductance_per_fOhm_m2": 2.31, "percent_of_channels_reflected": 50.7, "program's_estimate_of_the_k_sum's_error_in_the_conductance_percent": 0.8}, "PBEsol": {"specific_resistance_fOhm_m2": 0.449, "conductance_per_fOhm_m2": 1.131, "perfect_crystal's_ballistic_conductance_per_fOhm_m2": 2.29, "percent_of_channels_reflected": 50.7, "program's_estimate_of_the_k_sum's_error_in_the_conductance_percent": 0.8}, "LAK": {"specific_resistance_fOhm_m2": 0.44, "conductance_per_fOhm_m2": 1.151, "perfect_crystal's_ballistic_conductance_per_fOhm_m2": 2.33, "percent_of_channels_reflected": 50.7, "program's_estimate_of_the_k_sum's_error_in_the_conductance_percent": 0.8}}, "clean_boundary's_specific_resistance_fOhm_m2": {"r²SCAN": 0.368, "PBEsol": 0.385, "LAK": 0.347}, "added_resistance_fOhm_m2": {"r²SCAN": 0.077, "PBEsol": 0.063, "LAK": 0.093}, "added_as_percent_of_the_clean": {"r²SCAN": 21, "PBEsol": 16, "LAK": 27}, "agreement": "All 3 methods with a value have it raise the resistance, by 16% to 27%.", "in_r²SCAN": {"guest's_neighbours_within_1.25_times_its_shortest_bonds_A": {"Rh": [1.99, 2.0, 2.0, 2.02, 2.17]}, "widening_over_the_clean_boundary_A": 0.3, "grains'_slide_from_the_start_A": 0.51, "largest_change_in_a_distance_under_3.5_A_from_the_start_A": 0.34, "guest's_Bader_charge_e": -0.83}, "notes_on_the_results": {"doubts": ["From its start at the searched site the grains slid by 0.5 Å, and neighbours' distances changed by up to 0.3 Å. So the boundary has changed its form, and the added resistance includes that.", "In r²SCAN and PBEsol and LAK this cell or the clean one lacks the second, refined self-consistent run, so their difference is less sure."]}}], "the_boundary": {"about": "In r²SCAN, for the clean boundary in the periodic bicrystal. A bond joins atoms within 3.24 Å. An atom is disturbed if its neighbours lie, as a root mean square, over a tenth of the shortest bond from their places in either grain.", "lattice_constants_A": [3.801, 3.801, 3.801], "energy_J_m2": 0.969, "excess_volume_A3_per_A2": 0.21, "repeat's_area_A2": 17.7, "the_boundary's_plane_is": "a glide plane", "disturbed_atoms_per_nm2": 33.9, "net_bonds_missing_per_nm2": 22.6, "shortest_distances_A": {"bicrystal": {"Rh–Rh": 2.59}, "bulk": {"Rh–Rh": 2.69}}}, "structure_at_5.65_guests_per_nm2": {"guest's_place_among_the_atoms_between_counted_from_0": 12, "repeat_in_the_plane_A": [[2.6874, 0.0, 0.0], [0.0, 6.5829, 0.0]], "lower_crystal": {"fills_the_heights_below_A": 3.205, "vectors_A": [[-2.6874, 0.0, 0.0], [0.0, -6.5829, 0.0], [1.3437, -2.1943, 0.7758]], "atoms_A": [["Rh", 0.671, 3.859, 6.696]]}, "atoms_between_A": [["Rh", 0.671, 6.049, 3.599], ["Rh", 2.014, 3.853, 4.371], ["Rh", 0.671, 1.653, 5.142], ["Rh", 2.014, 6.046, 5.932], ["Rh", 0.67, 3.852, 6.693], ["Rh", 2.014, 1.67, 7.468], ["Rh", 0.67, 6.048, 8.25], ["Rh", 2.014, 3.846, 9.028], ["Rh", 0.67, 1.646, 9.794], ["Rh", 2.014, 6.061, 10.543], ["Rh", 0.67, 3.879, 11.447], ["Rh", 2.014, 1.563, 12.14], ["N", 2.014, 3.596, 12.9], ["Rh", 2.013, 5.585, 13.234], ["Rh", 0.67, 1.022, 14.283], ["Rh", 2.013, 3.258, 14.858], ["Rh", 0.67, 5.462, 15.724], ["Rh", 2.013, 1.106, 16.553], ["Rh", 0.67, 3.295, 17.261], ["Rh", 2.013, 5.473, 18.04], ["Rh", 0.669, 1.078, 18.858], ["Rh", 2.013, 3.273, 19.597], ["Rh", 0.669, 5.462, 20.379], ["Rh", 2.013, 1.077, 21.17], ["Rh", 0.669, 3.277, 21.922]], "upper_crystal": {"fills_the_heights_above_A": 22.326, "vectors_A": [[2.6874, 0.0, 0.0], [0.0, 6.5829, 0.0], [-1.3437, 2.1943, 0.7758]], "atoms_A": [["Rh", 0.669, 1.082, 18.835]]}}, "run_times": ["r²SCAN relaxation between two leads, in our DFT code, 2 runs (42 to 43 atoms): 49 to 98 s each on 16 vCPUs (AMD EPYC, Intel Xeon).", "r²SCAN relaxation of a bicrystal and its third vector, in our DFT code, 2 runs (128 to 129 atoms): 97 to 716 s each on 32 vCPUs (AMD EPYC 9755).", "r²SCAN relaxation between two leads, in our DFT code, 2 runs (85 to 169 atoms): 271 to 769 s each on 32 vCPUs (AMD EPYC 9755).", "r²SCAN transmission in our DFT code, in which at least one calculation stopped for want of memory (249 atoms): 676 s on 32 vCPUs (AMD EPYC).", "r²SCAN transmission in our DFT code (249 atoms): 382 s on one H100.", "PBEsol transmission in our DFT code, in which at least one calculation stopped for want of memory (249 atoms): 1,087 s on 32 vCPUs (AMD EPYC 9755).", "PBEsol transmission in our DFT code (249 atoms): 354 s on one H100.", "LAK transmission in our DFT code, in which at least one calculation stopped for want of memory (249 atoms): 839 s on 32 vCPUs (Intel Xeon).", "LAK transmission in our DFT code (249 atoms): 412 s on one H100.", "r²SCAN transmission in our DFT code, 2 runs (62 to 63 atoms): 736 to 1,713 s each on 16 vCPUs (AMD EPYC 9755, Intel Xeon 6975P-C).", "PBEsol transmission in our DFT code, 2 runs (62 to 63 atoms): 761 to 932 s each on 16 vCPUs (AMD EPYC 9755, Intel Xeon 6975P-C).", "LAK transmission in our DFT code, 2 runs (62 to 63 atoms): 691 to 1,902 s each on 16 vCPUs (AMD EPYC 9755, Intel Xeon 6975P-C).", "r²SCAN relaxation of a bicrystal and its third vector, in our DFT code, 4 runs (32 to 65 atoms): 41 to 180 s each on 16 vCPUs (Intel Xeon 6975P-C, Intel Xeon Platinum 8259CL, Intel Xeon Platinum 8488C).", "r²SCAN transmission in our DFT code (125 atoms): 2,203 s on 32 vCPUs (Intel Xeon).", "PBEsol transmission in our DFT code (125 atoms): 2,237 s on 32 vCPUs (AMD EPYC 9755).", "LAK transmission in our DFT code (125 atoms): 2,315 s on 32 vCPUs (AMD EPYC 9755)."]}